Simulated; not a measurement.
{"material": "amorphous Sn₅₅Ga₂₁In₁₉Zn₅ oxide", "family": "amorphous oxide semiconductors", "design": {"base": "Sn", "second": "Zn", "second_percent": 5, "third": "Ga", "third_percent": 21, "fourth": "In", "fourth_percent": 19}, "nominal_atomic_percent": {"Ga": 7.64, "In": 6.91, "O": 63.64, "Sn": 20.0, "Zn": 1.82}, "method": "One cell of this glass, which learned potentials quenched from the melt and DFT then relaxed. One cell's values scatter about the glass's. Springs kept the hot anions from pairing. So fast a quench leaves more disorder than a real glass has, and the composition may really crystallise or unmix. VASP then calculated the cells in r²SCAN+rVV10 at one k-point, without spin. A cell counts as relaxed if no force is over 0.15 eV/Å. A learned potential proposes how the ions follow a strain or a field, and directions in which it slides are pinned. That can leave one cell's modulus a fifth too high. The moduli are Voigt's averages, an upper bound. Neighbours are counted within 1.32 times the cation's usual distance to its three nearest anions, and their means are over the cations. The mean bond length averages each kind of bond's median. The formation energy is from the elements' crystals and molecules, whose runs had their own cutoff and k-meshes, with no correction. The electrons' responses are plain r²SCAN's. ε∞ is from our DFT code, by perturbation theory on a 3×3×3 mesh, with the cells as VASP had relaxed them. The ions' part of κ is VASP's, with Born charges from a finite field at one k-point. The spectrum is VASP's, of independent electrons on a 3×3×3 mesh, with the empty bands raised by HSE06's shift. Tauc's line is fitted where α is 30,000 to 200,000 per cm, and no gap is given where it ends well below the cells' lowest transitions. The index is at 633 nm, from our DFT code's ε∞, with that spectrum's dispersion.", "check_against_measurements": {"summary": "Against measurements on dense films and bulk glasses of oxides and oxynitrides, this method's mean error, and its root-mean-square error in a change, were: density 1% low and 5% (45 cases); Young's modulus 18% low and 21% (29 cases); index 1% high and 3% (34 cases); dielectric constant κ 3% low and 37% (76 cases); Tauc gap 13% low and 23% (31 cases, and 1 with no value). Over amorphous materials of all sorts, they were 1% high and 2% for 50 bond lengths, and 1% high and 13% for 53 coordination numbers. No formation energy or thermal conductivity was compared. Those cases had ε∞ from VASP's finite field at one k-point, so the index and κ with our DFT code's ε∞ haven't been compared with measurements.", "properties": {"density": {"bar": "met", "least_change_taken_as_resolved": "12%"}, "Young's modulus": {"bar": "missed, with an error in a change of 21% (23% among films), against a bar of 11% and 64% for predicting no change", "least_change_taken_as_resolved": "26%"}, "refractive index": {"bar": "missed, with an error in a change of 4.1% among films, against a bar of 3.5% and 19% for predicting no change", "least_change_taken_as_resolved": "7%"}, "dielectric constant κ": {"bar": "missed, with an error in a change of 37% (45% among films), against a bar of 15% and 90% for predicting no change", "least_change_taken_as_resolved": "57%"}, "mean bond length": {"bar": "missed, with an error in a change of 2.7% among films, against a bar of 2% and 22% for predicting no change", "least_change_taken_as_resolved": "4%"}, "mean coordination number": {"bar": "missed, with an error in a change of 13% (15% among films), against a bar of 10% and 69% for predicting no change", "least_change_taken_as_resolved": "17%"}}}, "atoms_in_the_cell": {"Ga": 7, "In": 7, "O": 63, "Sn": 20, "Zn": 2}, "density_g_per_cm3": 6.162, "youngs_modulus_gpa": 105.6, "mean_coordination": 5.361, "mean_bond_length_angstrom": 2.045, "formation_energy_ev_per_atom": -1.752, "static_dielectric_constant": 13.234, "refractive_index": 2.094, "bulk_modulus_gpa": 105.522, "shear_modulus_gpa": 39.604, "electronic_dielectric_constant": 4.161, "hse06_gap_between_levels_at_gamma_ev": 2.437, "failures": [], "structure_from_the_learned_potential": {"cubic_cell_side_angstrom": 10.957, "positions_angstrom": {"Ga": [[1.468, 10.216, 1.797], [1.643, 2.372, 4.776], [6.368, 6.112, 8.531], [7.793, 4.218, 10.803], [2.506, 7.85, 7.427], [4.572, 1.443, 3.706], [6.026, 4.607, 5.541]], "In": [[3.426, 10.071, 9.83], [4.306, 9.728, 2.608], [9.265, 3.27, 4.689], [2.026, 9.931, 5.379], [9.567, 5.435, 1.98], [1.15, 7.46, 10.575], [10.0, 4.647, 8.028]], "O": [[10.053, 8.626, 10.927], [10.821, 9.828, 4.861], [5.073, 5.466, 1.925], [6.332, 10.56, 6.435], [3.811, 3.597, 0.979], [0.008, 2.088, 4.062], [1.505, 3.864, 5.878], [8.253, 5.844, 8.416], [7.959, 4.047, 1.744], [4.359, 1.137, 10.102], [2.427, 10.287, 3.36], [2.618, 6.005, 0.445], [6.084, 1.892, 7.988], [6.211, 4.657, 9.955], [4.386, 9.249, 0.586], [5.618, 10.035, 9.061], [4.249, 4.261, 5.118], [9.245, 0.999, 0.181], [7.59, 8.364, 9.646], [2.902, 2.439, 3.46], [1.028, 8.774, 6.867], [2.073, 0.106, 0.272], [8.223, 8.84, 5.732], [6.278, 7.68, 7.41], [1.031, 7.395, 4.194], [9.236, 3.482, 9.797], [3.618, 8.733, 6.233], [8.045, 0.287, 8.493], [7.26, 3.253, 5.544], [2.198, 5.149, 3.384], [10.431, 6.241, 6.382], [5.23, 6.968, 9.916], [6.227, 6.267, 4.708], [1.789, 8.533, 1.265], [5.426, 5.069, 7.261], [10.753, 10.789, 2.013], [8.767, 1.916, 3.109], [6.778, 2.3, 0.223], [4.076, 0.568, 5.224], [0.026, 6.176, 9.352], [5.56, 3.018, 3.239], [9.491, 2.936, 6.837], [2.411, 6.143, 6.686], [8.574, 0.64, 5.409], [9.389, 8.527, 7.995], [4.265, 0.81, 1.959], [0.334, 0.688, 8.923], [3.411, 2.487, 7.358], [1.431, 0.969, 5.955], [5.76, 8.9, 4.037], [3.301, 4.736, 9.151], [1.288, 2.783, 0.231], [0.298, 6.351, 1.404], [3.808, 7.643, 3.002], [6.3, 0.596, 3.387], [7.102, 10.377, 0.406], [3.0, 10.956, 7.949], [8.567, 10.027, 2.972], [6.87, 7.825, 1.594], [8.624, 5.944, 0.18], [2.537, 8.254, 9.218], [0.743, 3.366, 8.638], [10.163, 4.959, 3.937]], "Sn": [[3.13, 1.785, 0.603], [3.893, 4.173, 3.02], [10.184, 8.32, 6.153], [1.622, 1.623, 7.803], [6.441, 0.799, 9.9], [7.875, 1.714, 6.981], [7.441, 9.288, 7.775], [0.929, 5.637, 5.095], [4.449, 5.281, 10.798], [10.605, 2.036, 10.187], [7.084, 2.208, 2.188], [9.985, 0.353, 3.82], [4.665, 0.706, 7.099], [9.093, 10.126, 0.918], [5.74, 7.038, 2.961], [9.212, 7.206, 9.653], [7.243, 10.198, 4.549], [1.969, 6.909, 2.427], [6.086, 8.571, 10.862], [3.453, 4.483, 7.11]], "Zn": [[1.638, 4.467, 10.149], [5.282, 7.888, 5.813]]}}, "structure_relaxed_by_dft": {"cubic_cell_side_angstrom": 10.899, "positions_angstrom": {"Ga": [[1.485, 10.205, 1.81], [1.628, 2.359, 4.763], [6.331, 6.066, 8.483], [7.727, 4.197, 10.747], [2.51, 7.798, 7.406], [4.539, 1.426, 3.733], [5.987, 4.538, 5.513]], "In": [[3.398, 10.004, 9.79], [4.317, 9.695, 2.604], [9.214, 3.269, 4.633], [2.057, 9.912, 5.386], [9.47, 5.465, 1.978], [1.121, 7.463, 10.543], [9.949, 4.608, 7.964]], "O": [[10.01, 8.607, 10.835], [10.808, 9.769, 4.792], [5.067, 5.435, 1.915], [6.36, 10.515, 6.349], [3.792, 3.593, 0.984], [0.016, 2.125, 3.976], [1.489, 3.834, 5.884], [8.214, 5.808, 8.346], [7.913, 4.038, 1.754], [4.33, 1.149, 10.026], [2.451, 10.27, 3.369], [2.586, 5.997, 0.481], [6.078, 1.907, 7.932], [6.146, 4.629, 9.892], [4.409, 9.209, 0.581], [5.526, 10.104, 8.831], [4.2, 4.228, 5.098], [9.128, 1.031, 0.182], [7.548, 8.359, 9.577], [2.884, 2.419, 3.445], [1.034, 8.733, 6.848], [2.061, 0.119, 0.253], [8.212, 8.727, 5.644], [6.26, 7.639, 7.373], [1.012, 7.378, 4.207], [9.145, 3.46, 9.72], [3.638, 8.692, 6.224], [8.039, 0.279, 8.446], [7.216, 3.18, 5.499], [2.172, 5.126, 3.375], [10.385, 6.195, 6.369], [5.203, 6.948, 9.882], [6.232, 6.198, 4.698], [1.812, 8.523, 1.276], [5.383, 5.029, 7.223], [10.712, 10.801, 1.966], [8.692, 1.876, 3.096], [6.709, 2.32, 0.216], [4.045, 0.565, 5.267], [0.05, 6.107, 9.329], [5.542, 3.008, 3.259], [9.465, 2.909, 6.771], [2.42, 6.105, 6.639], [8.588, 0.591, 5.382], [9.362, 8.483, 7.925], [4.253, 0.831, 1.94], [0.292, 0.665, 8.917], [3.394, 2.434, 7.363], [1.342, 0.963, 5.935], [5.751, 8.823, 4.014], [3.246, 4.721, 9.121], [1.256, 2.792, 0.266], [0.26, 6.383, 1.426], [3.797, 7.6, 2.991], [6.249, 0.544, 3.352], [7.043, 10.324, 0.376], [2.92, 10.846, 7.909], [8.559, 9.94, 2.923], [6.908, 7.746, 1.627], [8.552, 5.941, 0.158], [2.538, 8.182, 9.199], [0.723, 3.333, 8.605], [10.092, 4.98, 3.92]], "Sn": [[3.108, 1.795, 0.587], [3.87, 4.153, 3.01], [10.167, 8.265, 6.074], [1.595, 1.585, 7.788], [6.415, 0.826, 9.821], [7.856, 1.683, 6.922], [7.427, 9.245, 7.693], [0.936, 5.602, 5.083], [4.396, 5.262, 10.744], [10.529, 2.048, 10.156], [7.023, 2.186, 2.172], [9.968, 0.366, 3.794], [4.671, 0.594, 7.157], [9.052, 10.093, 0.902], [5.727, 6.981, 2.969], [9.169, 7.173, 9.565], [7.244, 10.111, 4.493], [1.949, 6.894, 2.433], [6.101, 8.476, 10.862], [3.417, 4.421, 7.096]], "Zn": [[1.556, 4.511, 10.122], [5.255, 7.795, 5.778]]}}, "run_times": ["r²SCAN response to a field in our DFT code, 4 runs (99 to 102 atoms): 27 to 33 s each on one H100."]}